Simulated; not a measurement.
{"formula": "Ti2CoIr2AgAl2", "space_group": "P-4m2", "property": "magnetocrystalline anisotropy and orbital moments", "method": {"name": "r²SCAN with spin–orbit coupling, in the projected form, by second variation, summed by tetrahedra", "program": "dft", "known_error": "On 20 ferromagnetic metals in our tests, given their measured structures and orders, it had the measured easy direction for 16 and the anisotropy constant within a factor of two for 10, but another order can reverse its sign. r²SCAN has no unique form for spins that can tilt. On 60 random magnets with small cells, in the DFT code but with smearing, older PAW data and coarser k-meshes, the spin–orbit part in its multicollinear form, which we trust less, differed from the projected form's by a median of 21%, and had the other sign for 6. In the projected form, second variation came within 10% of self-consistent runs for 56 of the 58 of those that had both."}, "notes": ["In the calculated order, spins are opposed in all of the Co–Co pairs at 4.30 Å and in none at 6.09 Å. The real crystal's pattern can be another.", "With so heavy an element, second variation can be a third off a self-consistent result.", "The anisotropy is for 0 K, and includes the dipolar energy. We haven't tested the orbital moments against measurements.", "An element's sites are numbered as they come in the structure.", "The remaining notes are on the crystal's structure and ground state.", "r²SCAN puts the magnetic metals Cr, Fe and Co too low in energy beside many of their compounds, so one that has been made can seem unstable, most of all where that element is among its competing phases.", "r²SCAN can give a metal moments that are too large, or that the real one lacks, and can choose the wrong order."], "structure": {"cell": {"a": 4.305, "c": 6.201}, "sites": [["Ti", "2g", 0, 0.5, 0.237], ["Co", "1a", 0, 0, 0], ["Ir", "1b", 0.5, 0.5, 0], ["Ir", "1d", 0, 0, 0.5], ["Ag", "1c", 0.5, 0.5, 0.5], ["Al", "2g", 0, 0.5, 0.7592]], "relaxed_in": "r²SCAN", "starting_structure": "a calculated one from the Open Quantum Materials Database"}, "values": {"anisotropy_constant_MJ_per_m3": -0.91, "anisotropy_energy_meV_per_magnetic_atom": -0.66, "easy_plane_at_right_angles_to": "c", "direction_is_clear_of_the_k_point_error": true, "orbital_moments_μB": {"spins along c": {"Co": 0.033, "Ir2": 0.008}, "spins along a": {"Co": 0.034, "Ir2": 0.018}}}, "ground_state": {"method": "r²SCAN", "program": "dft", "energy_above_hull_meV_per_atom": 100, "magnetic_order": "antiferromagnetic"}, "notes_on_the_results": {"notes": ["Spin–orbit coupling is added to the collinear state by second variation. In r²SCAN the spin moments within atomic spheres are Co ±1.63, Ir2 ±0.09 μB.", "The spins lie in the plane at right angles to c. Along c they cost 0.66 meV per magnetic atom more, so K = −0.91 MJ/m³, to within about 0.08 from the k-points and how they are summed.", "In meV per magnetic atom, the energy along a less that along c is made of −0.65 from spin–orbit coupling in second variation with smearing, −0.01 from removing the smearing and +0.00 from the dipolar fields between the atoms (without a sample's shape). Half the change in each element's spin–orbit energy is Ti +0.06, Co +0.05, Ir −0.72, Ag +0.00, Al −0.01. That splits what two elements cause together equally between them, and would add up to the first part if second order were exact.", "Orbital moments are means over a site's atoms, projected on orthogonalised (Löwdin) atomic orbitals, in second variation, and positive where parallel to the atom's spin.", "The dipolar part is summed over the spin density of the run without spin–orbit coupling. It leaves out each atom's field on itself, taking an atom to be all the points that lie nearest to it.", "In its projected form, r²SCAN sees the spin density only along the direction that is being tested, so a tilt of the spins away from that direction has no exchange field.", "The finest k-mesh has 1,728 points. The directions' energies are summed on it by tetrahedra, which have no smearing but converge more slowly with the k-mesh. The density, the spin and orbital moments and the elements' shares have a Gaussian smearing of 0.1 eV. The PAW data and the cutoff, of 627 eV, are the defaults of the DFT code."]}, "run_times": {"this_property": ["r²SCAN single point (16 atoms, 216 k-points, spin-polarised): 72 s on 8 vCPUs (Intel Xeon).", "NumPy and SciPy, dipolar sum over the spin density: 13 s on 8 vCPUs (Intel Xeon).", "r²SCAN single point with force-theorem magnetic anisotropy, continued from the converged state (16 atoms, 216 k-points, 1,728-point k-mesh for the non-self-consistent bands, spin-polarised): 14 min on 8 vCPUs (Intel Xeon).", "Together these used 2.0 vCPU-hours."]}}